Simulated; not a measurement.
{"subject": "Diffusion of Ru as an interstitial along the Σ3 (111)[1-10] symmetric tilt boundary of TiN (rock salt)", "series": ["Interstitials diffusing along the Σ3 (111)[1-10] symmetric tilt boundary of TiN (rock salt), in which the moving element changes", "Diffusion of Ru as an interstitial along grain boundaries of TiN (rock salt), in which the boundary changes"], "method": "Plane-wave PAW r²SCAN, at a cutoff of 510 eV, with no spin–orbit coupling, zero-point energy, tunnelling or entropy. The periodic cell has 180 sites and one defect, 9.0 Å from its images. Its size is fixed, as are the atoms at its second boundary, 12.3 Å away. The perfect crystal's cell has 128 sites, and meshes that are about as dense. The perfect crystal's lowest form was also relaxed in r²SCAN in a cell of 432 sites. That changes its lowest energy by -0.20 eV in r²SCAN, and the segregation energies count from there. PBEsol and RPBE take r²SCAN's change. The perfect crystal's barriers are still the smaller cell's. A learned potential proposed the defect's forms and the hops between them, some of several atoms at once, within about 4.5 Å of the boundary. An optimiser of ours then relaxed on r²SCAN's forces the forms that might be lowest, and the forms and saddles of the lowest routes, aiming at 0.03 eV/Å, on 6 k-points and with a Gaussian smearing of 0.25 eV. Those runs had no spin. Hops in which atoms pass from site to site in a ring round the cell were left out. Each relaxed hop was traced from end to end, in steps that move no atom by more than about 1 Å, so a short one may have no points but its ends and its top. No frequencies were calculated. Each energy is a single point on 34 k-points, with a search for lower electronic states, extrapolated from a smearing of 0.15 eV. There the program solves a few k-points and interpolates to the rest, and the search's trials take a coarser mesh. The other methods are such single points on r²SCAN's deciding structures, on 34 k-points, scaled to their own volume of TiN: PBEsol (480 eV, lengths × 0.9931) and RPBE (480 eV, lengths × 1.01). Lengths, charges and moments are r²SCAN's. A route is a chain of hops that carries Ru on without end, at least partly along the named direction, and its migration barrier is its highest point over that defect's lowest form. Each migration barrier counts from the lowest state in its own cell, so where the boundary binds the mover it can have a higher one than the crystal and still carry more.", "known_errors": "In random cases without a gap, a second search, twice as hard and on another potential, changed the easiest direction's value by 0.03 eV on average (2% of the mean value), and by over 0.1 eV in 4 of 32, and the other direction's by 0.02 eV on average (1% of the mean value), and by over 0.1 eV in 3 of 32. In tests, mostly of metals' grain boundaries, a new search in a cell of about twice the area changed the easiest direction's value by 0.15 eV on average (8% of the mean value), and by over 0.1 eV in 7 of 12, and the other direction's by 0.13 eV on average (6% of the mean value), and by over 0.1 eV in 3 of 11. One ordered boundary or interface at 0 K isn't a real one, which is more disordered and has many routes. ", "lab_check": "Too few measurements could be compared to pass or fail our migration barriers in conducting compounds. The mean error of r²SCAN was 1.56 eV for 3 loosely measured activation energies of guests in films of TiN (205% of their size, with all of ours too high). Such measurements disagree widely, and a film may have open gaps between its grains.", "clean_boundary": {"method": "r²SCAN", "crystal": "rock salt", "sigma": 3, "disorientation_deg": 60.0, "energy_J_m2": 0.437, "excess_volume_A": 0.09, "roomiest_hole_radius_A": 1.84, "roomiest_hole_radius_in_the_bulk_A": 1.83, "repeat_in_coincidence_cells": 1, "found_by": "A search of 1,149 trials on interatomic potentials, ranked by the learned PET-MAD, varied the grains' slide, the boundary's number of atoms and its repeat, at the crystal's composition. r²SCAN relaxed the lowest candidates, and this is the lowest of those that ended soundly, or the simplest that ties with it."}, "in_the_perfect_crystal": [{"defect": "Ru as an interstitial", "searched": {"PET-MAD": {"starts": 22, "forms": 2, "paths": 54}, "r²SCAN": {"forms": 1, "paths": 1}}, "forms": [{"form": "A", "Ru": {"neighbours_A": {"N": [1.96, 1.96, 1.96], "Ti": [2.05]}, "next_atom_beyond_those_A": 2.41, "Voronoi_volume_A3": 9.4, "Bader_charge_e": 0.15}, "atoms_between_sites": ["Ru", "Ti"], "host_atoms_well_off_their_sites": 1, "over_the_lowest_form_eV": {"r²SCAN": 0.0}}], "main_hops": [{"hop": 1, "between_forms": ["A", "A"], "atoms_that_move_A": [["Ru", 1.73], ["Ti", 0.83], ["Ti", 0.82]], "Ru_at_the_top": {"neighbours_A": {"N": [1.91, 1.91], "Ti": [1.98]}, "next_atom_beyond_those_A": 2.27, "Voronoi_volume_A3": 9.3, "Bader_charge_e": -0.0}, "top_over_its_two_ends_eV": {"r²SCAN": [0.67, 0.67]}, "top_over_the_lowest_form_eV": {"r²SCAN": 0.67}}], "lowest_route_in_any_direction": {"hops_in_a_repeat": 2, "repeat_A": 3.0, "highest_hop": 1, "migration_barrier_eV": {"r²SCAN": 0.67, "PBEsol": 0.71, "RPBE": 0.68}}}], "at_the_boundary": [{"defect": "Ru as an interstitial", "searched": {"PET-MAD": {"starts": 54, "forms": 12, "paths": 179}, "r²SCAN": {"forms": 4, "paths": 2, "further_tops_looked_at": 9}}, "forms": [{"form": "A", "Ru": {"height_A": 1.03, "neighbours_A": {"N": [1.96, 1.96, 1.96], "Ti": [2.07]}, "next_atom_beyond_those_A": 2.46, "Voronoi_volume_A3": 9.8, "Bader_charge_e": 0.01}, "atoms_between_sites": ["Ru", "Ti"], "host_atoms_well_off_their_sites": 1, "over_the_lowest_form_eV": {"r²SCAN": 0.0}}, {"form": "B", "Ru": {"height_A": 1.06, "neighbours_A": {"N": [1.87, 2.18, 2.18], "Ti": [2.14, 2.23, 2.23]}, "next_atom_beyond_those_A": 2.6, "Voronoi_volume_A3": 9.7, "Bader_charge_e": -0.09}, "atoms_between_sites": ["N", "Ru"], "host_atoms_well_off_their_sites": 1, "over_the_lowest_form_eV": {"r²SCAN": 1.73}}], "main_hops": [{"hop": 1, "between_forms": ["A", "B"], "atoms_that_move_A": [["Ru", 1.51], ["Ti", 0.87]], "Ru_at_the_top": {"height_A": 1.06, "neighbours_A": {"N": [1.87, 2.18, 2.18], "Ti": [2.14, 2.23, 2.23]}, "next_atom_beyond_those_A": 2.6, "Voronoi_volume_A3": 9.7, "Bader_charge_e": -0.09}, "top": "Its higher end, as no barrier was found between the two.", "top_over_its_two_ends_eV": {"r²SCAN": [1.73, 0.0]}, "top_over_the_lowest_form_eV": {"r²SCAN": 1.73}}], "lowest_route_along_[1-10]": {"hops_in_a_repeat": 2, "repeat_A": {"[1-10]": 1.5, "[11-2]": 2.59}, "highest_hop": 1, "migration_barrier_eV": {"r²SCAN": 1.73, "PBEsol": 1.84, "RPBE": 1.68}}, "lowest_route_along_[11-2]": {"hops_in_a_repeat": 2, "repeat_A": {"[1-10]": 1.5, "[11-2]": 2.59}, "highest_hop": 1, "migration_barrier_eV": {"r²SCAN": 1.73, "PBEsol": 1.84, "RPBE": 1.68}}}], "result": {"in the perfect crystal": {"migration_barrier_eV": {"r²SCAN": 0.67, "PBEsol": 0.71, "RPBE": 0.68}}, "along [1-10]": {"migration_barrier_eV": {"r²SCAN": 1.73, "PBEsol": 1.84, "RPBE": 1.68}}, "along [11-2]": {"migration_barrier_eV": {"r²SCAN": 1.73, "PBEsol": 1.84, "RPBE": 1.68}}, "segregation_energy_eV_negative_if_bound": {"r²SCAN": -1.66, "PBEsol": -1.58, "RPBE": -1.5}, "easiest_top_over_the_lowest_state_in_the_perfect_crystal_eV": {"r²SCAN": 0.07, "RPBE": 0.17}, "easiest_direction_less_the_perfect_crystal_eV": {"r²SCAN": 1.06, "RPBE": 1.0}, "with_the_segregation_energy_counted": {"about": "That difference plus the segregation energy is the change in the activation energy of the flux that this defect carries, while it's dilute and in equilibrium with the perfect crystal. A strongly bound one soon fills its sites, and then gains less. Another defect may carry more.", "easiest_direction_less_the_perfect_crystal_eV": {"r²SCAN": -0.6, "RPBE": -0.51}}, "log10_rates": {"about": "The common logarithm of (kT/h) exp(−E/kT), per second, with that migration barrier as E. The prefactor is assumed, and entropies and correlation are left out, so it may be off by a few powers of ten. It's for a defect that is already there.", "at_100_C": {"easiest direction": {"r²SCAN": -10.5, "PBEsol": -12.0, "RPBE": -9.8, "spread": 2.2}, "perfect crystal": {"r²SCAN": 3.8, "PBEsol": 3.3, "RPBE": 3.7, "spread": 0.5}}, "at_400_C": {"easiest direction": {"r²SCAN": 0.2, "PBEsol": -0.6, "RPBE": 0.6, "spread": 1.2}, "perfect crystal": {"r²SCAN": 8.1, "PBEsol": 7.8, "RPBE": 8.1, "spread": 0.3}}}}, "structures": {"of": "Ru as an interstitial, at the boundary, relaxed in r²SCAN", "cell_A": [[8.9778, 0.0, 0.0], [4.4889, 7.775, 0.0], [0.0, 0.0, 24.6156]], "boundary_at_z_A": 12.31, "symbols": "Ti N N Ti N N Ti N N Ti N N Ti N N Ti N N Ti N N Ti N N Ti N N Ti N Ti N Ti N Ti N Ti N Ti N Ti N Ti N Ti Ti N Ti N Ti N Ti N Ti N Ti N Ti N Ti N Ti Ti N Ti N Ti N Ti N Ti N Ti N Ti N Ti N Ti Ti N Ti N Ti N Ti N Ti N Ti N Ti N Ti N Ti Ti N Ti N Ti N Ti N Ti N Ti N Ti N Ti N Ti Ti N Ti N Ti N Ti N Ti N Ti N Ti N Ti N Ti Ti N Ti N Ti N Ti N Ti N Ti N Ti N Ti N Ti Ti N Ti N Ti N Ti N Ti N Ti N Ti N Ti N Ti Ti N Ti N Ti N Ti N Ti N Ti N Ti N Ti N Ti Ru", "lowest_form_A": [[3.74, 2.16, 0.0], [0.75, 0.43, 1.29], [0.75, 0.43, 23.32], [5.24, 4.75, 0.0], [2.24, 3.02, 1.29], [2.24, 3.02, 23.32], [6.73, 7.34, 0.0], [3.74, 5.62, 1.29], [3.74, 5.62, 23.32], [6.73, 2.16, 0.0], [3.74, 0.43, 1.29], [3.74, 0.43, 23.32], [8.23, 4.75, 0.0], [5.24, 3.02, 1.29], [5.24, 3.02, 23.32], [9.73, 7.34, 0.0], [6.73, 5.62, 1.29], [6.73, 5.62, 23.32], [9.73, 2.16, 0.0], [6.73, 0.43, 1.29], [6.73, 0.43, 23.32], [11.22, 4.75, 0.0], [8.23, 3.02, 1.29], [8.23, 3.02, 23.32], [12.72, 7.34, 0.0], [9.73, 5.62, 1.29], [9.73, 5.62, 23.32], [2.24, 1.3, 2.46], [3.74, 2.16, 3.68], [0.75, 0.43, 4.91], [2.24, 1.3, 6.11], [3.74, 2.15, 7.32], [0.73, 0.43, 8.54], [2.12, 1.36, 9.68], [3.74, 2.36, 10.95], [0.73, 0.41, 12.3], [3.74, 2.31, 13.73], [2.09, 1.38, 14.98], [0.71, 0.41, 16.09], [3.74, 2.16, 17.3], [2.24, 1.3, 18.5], [0.75, 0.43, 19.71], [3.74, 2.16, 20.94], [2.24, 1.3, 22.14], [3.74, 3.89, 2.47], [5.24, 4.75, 3.68], [2.24, 3.02, 4.91], [3.74, 3.89, 6.11], [5.25, 4.74, 7.32], [2.24, 3.04, 8.54], [3.74, 3.92, 9.77], [5.24, 4.75, 10.99], [2.25, 3.04, 12.3], [5.23, 4.75, 13.62], [3.74, 3.91, 14.84], [2.24, 3.07, 16.09], [5.25, 4.74, 17.29], [3.74, 3.89, 18.51], [2.25, 3.02, 19.71], [5.24, 4.75, 20.93], [3.74, 3.89, 22.14], [5.24, 6.48, 2.47], [6.73, 7.34, 3.68], [3.74, 5.61, 4.9], [5.24, 6.48, 6.11], [6.74, 7.35, 7.32], [3.74, 5.61, 8.53], [5.21, 6.46, 9.77], [6.56, 7.24, 10.95], [3.74, 5.61, 12.31], [6.61, 7.27, 13.73], [5.21, 6.46, 14.84], [3.74, 5.61, 16.1], [6.74, 7.34, 17.3], [5.23, 6.48, 18.51], [3.74, 5.61, 19.72], [6.74, 7.34, 20.94], [5.23, 6.48, 22.14], [5.24, 1.3, 2.46], [6.73, 2.16, 3.68], [3.74, 0.43, 4.91], [5.24, 1.3, 6.11], [6.75, 2.17, 7.3], [3.74, 0.43, 8.52], [5.36, 1.36, 9.68], [6.73, 2.16, 11.0], [3.74, 0.43, 13.35], [6.73, 2.15, 13.61], [5.39, 1.38, 14.98], [3.74, 0.43, 16.03], [6.74, 2.16, 17.3], [5.24, 1.3, 18.5], [3.74, 0.43, 19.69], [6.74, 2.16, 20.94], [5.24, 1.3, 22.14], [6.73, 3.89, 2.46], [8.23, 4.75, 3.68], [5.24, 3.02, 4.91], [6.73, 3.89, 6.11], [8.23, 4.73, 7.3], [5.25, 3.04, 8.54], [6.74, 3.88, 9.8], [8.23, 4.75, 11.0], [5.23, 3.05, 12.3], [8.23, 4.75, 13.61], [6.73, 3.89, 14.82], [5.24, 3.07, 16.09], [8.23, 4.75, 17.3], [6.74, 3.88, 18.51], [5.24, 3.02, 19.71], [8.23, 4.75, 20.94], [6.73, 3.89, 22.14], [8.23, 6.48, 2.46], [9.73, 7.34, 3.68], [6.73, 5.61, 4.91], [8.23, 6.48, 6.11], [9.72, 7.35, 7.32], [6.72, 5.6, 8.54], [8.23, 6.34, 9.68], [9.9, 7.24, 10.95], [6.71, 5.61, 12.3], [9.85, 7.27, 13.73], [8.23, 6.3, 14.98], [6.7, 5.59, 16.09], [9.72, 7.34, 17.3], [8.23, 6.48, 18.5], [6.74, 5.62, 19.71], [9.72, 7.34, 20.94], [8.23, 6.48, 22.14], [8.23, 1.29, 2.47], [9.72, 2.16, 3.68], [6.73, 0.43, 4.91], [8.23, 1.3, 6.11], [9.71, 2.17, 7.3], [6.75, 0.43, 8.54], [8.23, 1.3, 9.8], [9.73, 2.16, 11.0], [6.75, 0.41, 12.3], [9.73, 2.15, 13.61], [8.23, 1.29, 14.82], [6.77, 0.41, 16.09], [9.72, 2.16, 17.3], [8.23, 1.3, 18.51], [6.73, 0.43, 19.71], [9.72, 2.16, 20.94], [8.23, 1.29, 22.15], [9.73, 3.89, 2.46], [11.22, 4.75, 3.68], [8.23, 3.02, 4.91], [9.73, 3.89, 6.11], [11.21, 4.74, 7.32], [8.23, 3.02, 8.56], [9.72, 3.88, 9.8], [11.22, 4.75, 10.99], [8.23, 3.02, 12.31], [11.23, 4.75, 13.62], [9.73, 3.89, 14.82], [8.23, 3.02, 16.05], [11.21, 4.74, 17.29], [9.72, 3.88, 18.51], [8.23, 3.02, 19.72], [11.22, 4.75, 20.93], [9.73, 3.89, 22.14], [11.22, 6.48, 2.47], [12.72, 7.34, 3.68], [9.73, 5.61, 4.91], [11.22, 6.48, 6.11], [12.72, 7.35, 7.32], [9.74, 5.6, 8.54], [11.25, 6.46, 9.77], [12.72, 7.34, 10.99], [9.75, 5.61, 12.3], [12.72, 7.34, 13.62], [11.25, 6.46, 14.84], [9.76, 5.59, 16.09], [12.72, 7.35, 17.29], [11.23, 6.48, 18.51], [9.72, 5.62, 19.71], [12.72, 7.34, 20.93], [11.22, 6.48, 22.14], [3.74, 0.43, 11.28]], "top_of_the_easiest_route_A": [[3.74, 2.16, 0.0], [0.75, 0.43, 1.29], [0.75, 0.43, 23.32], [5.24, 4.75, 0.0], [2.24, 3.02, 1.29], [2.24, 3.02, 23.32], [6.73, 7.34, 0.0], [3.74, 5.62, 1.29], [3.74, 5.62, 23.32], [6.73, 2.16, 0.0], [3.74, 0.43, 1.29], [3.74, 0.43, 23.32], [8.23, 4.75, 0.0], [5.24, 3.02, 1.29], [5.24, 3.02, 23.32], [9.73, 7.34, 0.0], [6.73, 5.62, 1.29], [6.73, 5.62, 23.32], [9.73, 2.16, 0.0], [6.73, 0.43, 1.29], [6.73, 0.43, 23.32], [11.22, 4.75, 0.0], [8.23, 3.02, 1.29], [8.23, 3.02, 23.32], [12.72, 7.34, 0.0], [9.73, 5.62, 1.29], [9.73, 5.62, 23.32], [2.25, 1.29, 2.47], [3.74, 2.16, 3.68], [0.76, 0.43, 4.91], [2.24, 1.29, 6.11], [3.7, 2.18, 7.3], [0.75, 0.42, 8.57], [2.24, 1.22, 9.83], [3.05, 2.56, 10.87], [0.69, 0.43, 12.34], [3.72, 2.17, 13.62], [2.23, 1.33, 14.85], [0.72, 0.45, 16.08], [3.73, 2.16, 17.3], [2.23, 1.31, 18.5], [0.74, 0.44, 19.7], [3.73, 2.16, 20.94], [2.24, 1.3, 22.14], [3.74, 3.88, 2.47], [5.25, 4.75, 3.68], [2.26, 3.02, 4.92], [3.75, 3.89, 6.11], [5.25, 4.74, 7.33], [2.23, 3.03, 8.52], [3.8, 3.93, 9.83], [5.24, 4.79, 11.06], [2.11, 3.1, 12.43], [5.21, 4.84, 13.72], [3.7, 3.88, 14.85], [2.22, 3.03, 16.07], [5.22, 4.76, 17.3], [3.72, 3.89, 18.5], [2.24, 3.03, 19.71], [5.23, 4.76, 20.94], [3.74, 3.89, 22.14], [5.24, 6.48, 2.47], [6.74, 7.34, 3.68], [3.75, 5.61, 4.91], [5.26, 6.47, 6.11], [6.75, 7.34, 7.34], [3.76, 5.62, 8.57], [5.24, 6.48, 9.84], [6.7, 7.32, 11.06], [3.71, 5.67, 12.34], [6.64, 7.32, 13.72], [5.2, 6.5, 14.86], [3.71, 5.63, 16.08], [6.71, 7.35, 17.3], [5.22, 6.49, 18.5], [3.73, 5.62, 19.7], [6.73, 7.35, 20.94], [5.23, 6.48, 22.15], [5.24, 1.3, 2.47], [6.74, 2.16, 3.68], [3.75, 0.43, 4.91], [5.25, 1.29, 6.11], [6.82, 2.19, 7.26], [3.73, 0.4, 8.5], [5.36, 1.23, 9.27], [6.74, 2.13, 10.99], [3.63, 0.13, 12.54], [6.75, 2.17, 13.68], [5.19, 1.32, 14.82], [3.72, 0.44, 16.07], [6.71, 2.16, 17.3], [5.22, 1.3, 18.5], [3.73, 0.44, 19.71], [6.73, 2.16, 20.94], [5.23, 1.3, 22.14], [6.74, 3.89, 2.46], [8.24, 4.74, 3.68], [5.24, 3.02, 4.91], [6.75, 3.9, 6.11], [8.24, 4.74, 7.36], [5.26, 3.05, 8.5], [6.75, 3.87, 9.84], [8.23, 4.75, 11.03], [5.44, 3.27, 12.54], [8.21, 4.76, 13.68], [6.74, 3.92, 14.91], [5.22, 3.03, 16.07], [8.21, 4.76, 17.3], [6.72, 3.89, 18.51], [5.22, 3.02, 19.71], [8.22, 4.76, 20.93], [6.73, 3.89, 22.15], [8.23, 6.48, 2.47], [9.73, 7.34, 3.68], [6.75, 5.61, 4.92], [8.22, 6.46, 6.11], [9.74, 7.25, 7.26], [6.74, 5.61, 8.6], [8.25, 6.47, 9.84], [9.75, 7.35, 10.99], [6.74, 5.61, 12.35], [9.72, 7.32, 13.68], [8.2, 6.46, 14.91], [6.7, 5.63, 16.1], [9.71, 7.36, 17.3], [8.22, 6.49, 18.51], [6.72, 5.62, 19.71], [9.72, 7.35, 20.94], [8.22, 6.48, 22.15], [8.23, 1.29, 2.47], [9.73, 2.16, 3.68], [6.75, 0.42, 4.91], [8.26, 1.28, 6.1], [9.73, 2.14, 7.33], [6.86, 0.36, 8.46], [8.26, 1.3, 9.82], [9.62, 2.14, 11.04], [6.77, 0.41, 12.35], [9.68, 2.16, 13.66], [8.21, 1.32, 14.84], [6.71, 0.44, 16.06], [9.71, 2.17, 17.29], [8.22, 1.31, 18.5], [6.72, 0.44, 19.7], [9.72, 2.16, 20.94], [8.23, 1.3, 22.15], [9.73, 3.89, 2.46], [11.22, 4.74, 3.68], [8.24, 3.02, 4.91], [9.73, 3.88, 6.13], [11.24, 4.75, 7.33], [8.24, 3.02, 8.59], [9.72, 3.89, 9.8], [11.18, 4.86, 11.04], [8.22, 3.04, 12.36], [11.2, 4.78, 13.66], [9.69, 3.9, 14.86], [8.22, 3.03, 16.08], [11.2, 4.76, 17.29], [9.71, 3.9, 18.51], [8.22, 3.02, 19.71], [11.22, 4.76, 20.94], [9.72, 3.89, 22.15], [11.23, 6.48, 2.47], [12.73, 7.34, 3.68], [9.73, 5.61, 4.91], [11.25, 6.46, 6.1], [12.74, 7.33, 7.31], [9.74, 5.61, 8.59], [11.23, 6.45, 9.83], [12.71, 7.35, 11.03], [9.7, 5.62, 12.36], [12.69, 7.36, 13.66], [11.19, 6.48, 14.84], [9.72, 5.62, 16.08], [12.7, 7.35, 17.32], [11.21, 6.48, 18.5], [9.72, 5.62, 19.71], [12.71, 7.35, 20.94], [11.22, 6.48, 22.15], [4.64, 1.64, 11.24]]}, "notes_on_the_results": {"doubts": ["For Ru as an interstitial, at the boundary: its lowest form also has Ti of the clean cell over 0.7 Å from any site, as when the guest pushes an atom aside or takes its place.", "For Ru as an interstitial, in the perfect crystal: its lowest form also has Ti of the clean cell over 0.7 Å from any site, as when the guest pushes an atom aside or takes its place."]}, "run_times": ["search for forms and paths on the learned potential PET-MAD (181 atoms): 2,582 s on 16 vCPUs (AMD EPYC).", "r²SCAN relaxations of forms, paths and saddles in the DFT code, 11 runs (181 atoms): 12 to 61 s each on one H100.", "force constants on the learned potential PET-MAD, from which DFT's optimiser starts, 6 runs (181 atoms): 50 to 164 s each on 8 vCPUs (AMD EPYC, Intel Xeon).", "search for forms and paths on the learned potential PET-MAD, 14 runs (129 to 181 atoms): 2 to 827 s each on 8 vCPUs (AMD EPYC, Intel Xeon).", "r²SCAN single point, with a search for lower electronic states, in the DFT code, 8 runs (129 to 433 atoms): 31 to 145 s each on one H100.", "PBEsol stresses of the perfect crystal, for its lattice, in the DFT code (2 atoms): 5 s on 16 vCPUs (AMD EPYC).", "PBEsol single point, with a search for lower electronic states, in the DFT code, 4 runs (129 to 181 atoms): 20 to 28 s each on one H100.", "RPBE stresses of the perfect crystal, for its lattice, in the DFT code (2 atoms): 5 s on 16 vCPUs (AMD EPYC).", "RPBE single point, with a search for lower electronic states, in the DFT code, 4 runs (129 to 181 atoms): 20 to 36 s each on one H100.", "r²SCAN single point, with a search for lower electronic states, in the DFT code, 2 runs (128 to 180 atoms): 316 to 654 s each on 16 vCPUs (AMD EPYC).", "PBEsol single point, with a search for lower electronic states, in the DFT code, 2 runs (128 to 180 atoms): 151 to 348 s each on 16 vCPUs (AMD EPYC).", "RPBE single point, with a search for lower electronic states, in the DFT code, 2 runs (128 to 180 atoms): 141 to 411 s each on 16 vCPUs (AMD EPYC).", "r²SCAN relaxations of forms, paths and saddles in the DFT code, 4 runs (129 atoms): 473 to 2,273 s each on 8 vCPUs (AMD EPYC 9755).", "r²SCAN relaxation (129 atoms): 266 s on 8 vCPUs (AMD EPYC 9755).", "r²SCAN relaxation (433 atoms): 30 s on one H100."]}